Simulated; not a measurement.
{"formula": "CoZn", "space_group": "Pmma", "property": "Bader charges", "method": {"name": "r²SCAN, with Bader's analysis of the density", "program": "our DFT code", "known_error": "In our tests on over 100 crystals, our DFT code's and VASP's mean charges of an element differed by 0.01 e in the median, and by about 0.3 e at most, in perchlorates, where our DFT code's match a calculation with all the electrons."}, "notes": ["A Bader charge is not an oxidation state: in a salt it's usually smaller, and in an alloy it also counts how the atoms share the space.", "Our own script averages the atoms' charges, and gives any maximum of the density on a bond between two like atoms of a non-metal or metalloid to those atoms.", "Electrons between the atoms, as in an electride, count as an atom's unless the density has a maximum there.", "The remaining notes are on the crystal's structure and ground state.", "r²SCAN puts the magnetic metals Cr, Fe and Co too low in energy beside many of their compounds, so one that has been made can seem unstable, most of all where that element is among its competing phases.", "r²SCAN can give a metal moments that are too large, or that the real one lacks, and can choose the wrong order."], "caution": "The crystal's structure or ground state is in some doubt; see the notes after the results.", "values": {"mean_charges_e": {"Co": -0.06, "Zn": 0.06}, "mean_basin_volumes_Å3": {"Co": 12.1, "Zn": 11.9}}, "structure": {"cell": {"a": 4.205, "b": 2.514, "c": 4.544}, "sites": [["Co", "2e", 0.25, 0, 0.1442], ["Zn", "2f", 0.25, 0.5, 0.6568]], "relaxed_in": "r²SCAN", "starting_structure": "a calculated one from the Open Quantum Materials Database"}, "ground_state": {"method": "r²SCAN", "program": "our DFT code", "energy_above_hull_meV_per_atom": 89, "magnetic_order": "antiferromagnetic"}, "notes_on_the_results": {"notes": ["The remaining notes are on the crystal's structure and ground state.", "Another structure of this formula, one from Alexandria in space group P4/nmm, lies 28 meV per atom below the crystal."]}, "run_times": {"this_property": ["Our DFT code, r²SCAN single point with Bader charges (8 atoms, 936 k-points, spin-polarised): 32 s on 16 vCPUs (Intel Xeon)."]}}